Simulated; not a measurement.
{"formula": "C11H16N2O2S", "space_group": "P-1", "property": "band gap", "method": {"name": "HSE06, without phonons or spin–orbit coupling, but for the values that name the coupling", "program": "dft", "known_error": "In our tests on crystals of molecules or rare-gas atoms, HSE06's gap was 2 to 4.6 eV narrower than our G₀W₀'s and 3.8 narrower than one measured band gap, though 0.3 above one edge of absorption."}, "notes": ["Coordinates of k are in the reciprocal axes of the conventional cell."], "values": {"band_gap_eV": 4.29, "gap_type": "indirect", "valence_top_at": "zone-boundary point k = (0.5, 0, 0)", "conduction_bottom_at": "zone-boundary point k = (0, 0.5, 0)", "least_direct_gap_eV": 4.36, "least_direct_gap_at": "zone-boundary point k = (0, 0.5, 0)", "band_gap_with_spin_orbit_eV": 4.29}, "structure": {"cell": {"a": 7.747, "b": 8.722, "c": 9.046, "alpha": 104.7, "beta": 95.45, "gamma": 111.09}, "sites": [["C", "2i", 0.0069, 0.2134, 0.1437], ["C", "2i", 0.0365, 0.9519, 0.6787], ["C", "2i", 0.0536, 0.1003, 0.2062], ["C", "2i", 0.1263, 0.7251, 0.8052], ["C", "2i", 0.1274, 0.4344, 0.7832], ["C", "2i", 0.1686, 0.8902, 0.6248], ["C", "2i", 0.2152, 0.7735, 0.6851], ["C", "2i", 0.2627, 0.4179, 0.6754], ["C", "2i", 0.2702, 0.5184, 0.5598], ["C", "2i", 0.4458, 0.2093, 1.0018], ["C", "2i", 0.4695, 0.8004, 0.5439], ["H", "2i", -0.0172, 0.386, 0.7165], ["H", "2i", 0.0025, 0.0415, 0.63], ["H", "2i", 0.0723, 0.256, 0.0529], ["H", "2i", 0.1245, 0.3588, 0.8627], ["H", "2i", 0.1558, 0.051, 0.1649], ["H", "2i", 0.129, 0.4713, 0.4864], ["H", "2i", 0.2352, 0.9311, 0.5335], ["H", "2i", 0.2136, 0.2812, 0.6084], ["H", "2i", 0.3609, 0.4926, 0.4803], ["H", "2i", 0.3454, 0.1386, 0.8905], ["H", "2i", 0.4043, 0.4556, 0.7429], ["H", "2i", 0.3995, 0.7772, 0.4238], ["H", "2i", 0.4121, 0.3139, 0.0683], ["H", "2i", 0.4139, 0.2413, 0.4624], ["H", "2i", 0.4487, 0.1218, 0.0684], ["H", "2i", 0.4714, 0.0618, 0.3929], ["O", "2i", 0.2938, 0.8428, 0.1366], ["O", "2i", 0.3239, 0.5625, 0.1043], ["N", "2i", 0.1707, 0.6127, 0.8784], ["N", "2i", 0.3455, 0.7074, 0.6312], ["S", "2i", 0.3292, 0.7009, 0.0427]], "relaxed_in": "r²SCAN+rVV10", "starting_structure": "a measured one from the Crystallography Open Database"}, "ground_state": {"method": "r²SCAN+rVV10", "program": "dft", "energy_above_hull_meV_per_atom": 195, "band_gap_eV": 3.42, "magnetic_order": "none"}, "notes_on_the_results": {"notes": ["Spin–orbit coupling doesn't change the gap in r²SCAN on this structure, and so is taken not to change HSE06's.", "The remaining notes are on the crystal's structure and ground state.", "Its volume ends 5% smaller than in the measured structure from which it began. The calculation leaves out thermal and zero-point expansion."]}, "run_times": {"this_property": ["HSE06 single point with band energies (64 atoms, 12 k-points, bands at 6 k-points): 28 s on 16 vCPUs (Intel Xeon).", "r²SCAN single point, 2 runs (64 atoms): 8 s (3×3×3 k-mesh) and 18 s (80 k-points) on 16 vCPUs (AMD EPYC).", "r²SCAN single point with band energies, 3 runs (64 atoms, 3×3×3 k-mesh): from 13 s (bands at 30 k-points) to 19 s (bands at 59 k-points) on 16 vCPUs (AMD EPYC), summing to 49 s.", "r²SCAN+SOC single point with band energies (64 atoms, 3×3×3 k-mesh, with a search for the band edges over many further k-points): 29 s on 16 vCPUs (AMD EPYC).", "Together these used 35 vCPU-minutes.", "Of these, the runs added for a study of the band edges with spin–orbit coupling (methods run: r²SCAN, r²SCAN+SOC) used 28 vCPU-minutes.", "A calculation may also rest on runs that weren't added for it."]}}